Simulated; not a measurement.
{"formula": "C9H15NO8", "space_group": "P2_1", "property": "electric field gradients and quadrupole couplings", "method": {"name": "r²SCAN+rVV10", "program": "dft", "known_error": "In our tests on 74 crystals, 83 quadrupole couplings of various elements lay typically 10% from the measured ones, and within 25% four times in five, though small ones can be far off."}, "notes": ["The gradients are for atoms at rest. Vzz is the tensor's principal value of largest size. A coupling is the size of eQVzz/h, for the isotope's tabulated quadrupole moment Q (Stone, IAEA, INDC(NDS)-0833, 2021). A site's number counts its element's sites in the structure's order.", "Our tests had no ²H, and no ¹⁴N in a molecule. Where water or a CH₃, NH₃ or NH₄ group turns, a measured coupling is an average, and can be far smaller.", "The remaining notes are on the crystal's structure and ground state.", "In a crystal of molecules, the gap in r²SCAN+rVV10 was typically 35 to 45% narrower than by G₀W₀ in our tests."], "caution": "Some of these results are doubtful; see the notes after them.", "values": {"sites": {"C1": {"Vzz_1e21_V_per_m2": 4.3, "asymmetry": 0.17}, "C2": {"Vzz_1e21_V_per_m2": 2.24, "asymmetry": 0.45}, "C3": {"Vzz_1e21_V_per_m2": -2.57, "asymmetry": 0.02}, "C4": {"Vzz_1e21_V_per_m2": 3.66, "asymmetry": 0.24}, "C5": {"Vzz_1e21_V_per_m2": 4.1, "asymmetry": 0.11}, "C6": {"Vzz_1e21_V_per_m2": -3.29, "asymmetry": 0.68}, "C7": {"Vzz_1e21_V_per_m2": 3.33, "asymmetry": 0.42}, "C8": {"Vzz_1e21_V_per_m2": 3.73, "asymmetry": 0.27}, "C9": {"Vzz_1e21_V_per_m2": 3.92, "asymmetry": 0.3}, "H1": {"Vzz_1e21_V_per_m2": 2.59, "asymmetry": 0.06, "isotope": "2H", "quadrupole_coupling_size_MHz": 0.179, "highest_NQR_line_MHz": 0.137}, "H2": {"Vzz_1e21_V_per_m2": 2.57, "asymmetry": 0.04, "isotope": "2H", "quadrupole_coupling_size_MHz": 0.178, "highest_NQR_line_MHz": 0.135}, "H3": {"Vzz_1e21_V_per_m2": 2.69, "asymmetry": 0.09, "isotope": "2H", "quadrupole_coupling_size_MHz": 0.186, "highest_NQR_line_MHz": 0.144}, "H4": {"Vzz_1e21_V_per_m2": 2.54, "asymmetry": 0.17, "isotope": "2H", "quadrupole_coupling_size_MHz": 0.175, "highest_NQR_line_MHz": 0.139}, "H5": {"Vzz_1e21_V_per_m2": 2.69, "asymmetry": 0.07, "isotope": "2H", "quadrupole_coupling_size_MHz": 0.186, "highest_NQR_line_MHz": 0.143}, "H6": {"Vzz_1e21_V_per_m2": 2.76, "asymmetry": 0.09, "isotope": "2H", "quadrupole_coupling_size_MHz": 0.191, "highest_NQR_line_MHz": 0.147}, "H7": {"Vzz_1e21_V_per_m2": 2.8, "asymmetry": 0.08, "isotope": "2H", "quadrupole_coupling_size_MHz": 0.194, "highest_NQR_line_MHz": 0.149}, "H8": {"Vzz_1e21_V_per_m2": 2.7, "asymmetry": 0.09, "isotope": "2H", "quadrupole_coupling_size_MHz": 0.186, "highest_NQR_line_MHz": 0.144}, "H9": {"Vzz_1e21_V_per_m2": 1.83, "asymmetry": 0.19, "isotope": "2H", "quadrupole_coupling_size_MHz": 0.126, "highest_NQR_line_MHz": 0.101}, "H10": {"Vzz_1e21_V_per_m2": 3.54, "asymmetry": 0.16, "isotope": "2H", "quadrupole_coupling_size_MHz": 0.244, "highest_NQR_line_MHz": 0.193}, "H11": {"Vzz_1e21_V_per_m2": 4.08, "asymmetry": 0.13, "isotope": "2H", "quadrupole_coupling_size_MHz": 0.282, "highest_NQR_line_MHz": 0.221}, "H12": {"Vzz_1e21_V_per_m2": 2.55, "asymmetry": 0.04, "isotope": "2H", "quadrupole_coupling_size_MHz": 0.176, "highest_NQR_line_MHz": 0.134}, "H13": {"Vzz_1e21_V_per_m2": 2.69, "asymmetry": 0.06, "isotope": "2H", "quadrupole_coupling_size_MHz": 0.186, "highest_NQR_line_MHz": 0.142}, "H14": {"Vzz_1e21_V_per_m2": 2.49, "asymmetry": 0.03, "isotope": "2H", "quadrupole_coupling_size_MHz": 0.172, "highest_NQR_line_MHz": 0.13}, "H15": {"Vzz_1e21_V_per_m2": 3.06, "asymmetry": 0.06, "isotope": "2H", "quadrupole_coupling_size_MHz": 0.212, "highest_NQR_line_MHz": 0.162}, "O1": {"Vzz_1e21_V_per_m2": 15.7, "asymmetry": 0.7, "isotope": "17O", "quadrupole_coupling_size_MHz": 9.72, "highest_NQR_line_MHz": 2.7}, "O2": {"Vzz_1e21_V_per_m2": 15.0, "asymmetry": 0.72, "isotope": "17O", "quadrupole_coupling_size_MHz": 9.29, "highest_NQR_line_MHz": 2.58}, "O3": {"Vzz_1e21_V_per_m2": -11.9, "asymmetry": 0.53, "isotope": "17O", "quadrupole_coupling_size_MHz": 7.39, "highest_NQR_line_MHz": 2.11}, "O4": {"Vzz_1e21_V_per_m2": -16.2, "asymmetry": 0.97, "isotope": "17O", "quadrupole_coupling_size_MHz": 10.0, "highest_NQR_line_MHz": 2.67}, "O5": {"Vzz_1e21_V_per_m2": 14.0, "asymmetry": 0.38, "isotope": "17O", "quadrupole_coupling_size_MHz": 8.69, "highest_NQR_line_MHz": 2.54}, "O6": {"Vzz_1e21_V_per_m2": -17.4, "asymmetry": 0.87, "isotope": "17O", "quadrupole_coupling_size_MHz": 10.8, "highest_NQR_line_MHz": 2.91}, "O7": {"Vzz_1e21_V_per_m2": -11.0, "asymmetry": 0.86, "isotope": "17O", "quadrupole_coupling_size_MHz": 6.78, "highest_NQR_line_MHz": 1.84}, "O8": {"Vzz_1e21_V_per_m2": -11.9, "asymmetry": 0.53, "isotope": "17O", "quadrupole_coupling_size_MHz": 7.38, "highest_NQR_line_MHz": 2.11}, "N": {"Vzz_1e21_V_per_m2": -2.44, "asymmetry": 0.91, "Vzz_axis": "at 46° to the line to its nearest atom, an H", "isotope": "14N", "quadrupole_coupling_size_MHz": 1.21, "highest_NQR_line_MHz": 1.18}}}, "structure": {"cell": {"a": 5.061, "b": 8.362, "c": 12.889, "beta": 95.35}, "sites": [["C", "2a", 0.0322, 0, 0.4061], ["C", "2a", 0.0645, 0.419, 0.7657], ["C", "2a", 0.1051, 0.0116, 0.2969], ["C", "2a", 0.1433, 0.9322, 0.5917], ["C", "2a", 0.1603, 0.4875, 0.1912], ["C", "2a", 0.2485, 0.3485, 0.7], ["C", "2a", 0.2434, 0.926, 0.4846], ["C", "2a", 0.3812, 0.6233, 0.0521], ["C", "2a", 0.4246, 0.0903, 0.0276], ["H", "2a", -0.0446, 0.8658, 0.5898], ["H", "2a", 0.0238, 0.6164, 0.564], ["H", "2a", 0.009, 0.4368, 0.1353], ["H", "2a", 0.0614, 0.9285, 0.0948], ["H", "2a", 0.1029, 0.0564, 0.6109], ["H", "2a", 0.099, 0.6046, 0.2171], ["H", "2a", 0.2032, 0.4084, 0.2572], ["H", "2a", 0.1799, 0.6168, 0.014], ["H", "2a", 0.3408, 0.1224, 0.2034], ["H", "2a", 0.393, 0.7568, 0.4009], ["H", "2a", 0.3991, 0.7717, 0.6484], ["H", "2a", 0.4245, 0.9981, 0.4841], ["H", "2a", 0.4131, 0.743, 0.0838], ["H", "2a", 0.4667, 0.3961, 0.1139], ["H", "2a", 0.449, 0.047, 0.8051], ["O", "2a", 0.0889, 0.3852, 0.8682], ["O", "2a", 0.1988, 0.3997, 0.6006], ["O", "2a", 0.2681, 0.9752, 0.0127], ["O", "2a", 0.2925, 0.7637, 0.462], ["O", "2a", 0.3095, 0.1027, 0.2803], ["O", "2a", 0.3308, 0.8728, 0.6708], ["O", "2a", 0.4382, 0.1828, 0.1054], ["O", "2a", 0.4319, 0.2543, 0.7219], ["N", "2a", 0.4081, 0.5073, 0.1393]], "relaxed_in": "r²SCAN+rVV10", "starting_structure": "a measured one from the Crystallography Open Database"}, "ground_state": {"method": "r²SCAN+rVV10", "program": "dft", "energy_above_hull_meV_per_atom": 194, "magnetic_order": "none"}, "notes_on_the_results": {"notes": ["By Löwdin's projections, N's p orbital along the axis of Vzz holds 1.41 electrons, and the two across it 1.27 each on average. These counts move charge from anions to cations, so they compare only between sites with like neighbours, and to about 0.03 electron. In our tests an imbalance of under 0.2 electron followed the gradient poorly.", "Where the asymmetry is near 1, Vzz's sign and axis say little."]}, "run_times": {"this_property": ["r²SCAN+rVV10 single point with electric field gradients (66 atoms, 72 k-points): 40 s on 16 vCPUs (Intel Xeon).", "r²SCAN+rVV10 single point (66 atoms, 72 k-points): 51 s on 16 vCPUs (Intel Xeon).", "Together these used 24 vCPU-minutes."]}}